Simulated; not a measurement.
{"formula": "Hf2Se3S3", "space_group": "Pm", "property": "piezoelectric response", "method": {"name": "r²SCAN+rVV10, from the Berry phases and stresses of strained cells, the Born charges and the vibrations at Γ, at 0 K, with the response to a field in r²SCAN", "program": "dft", "known_error": "In our tests of r²SCAN on three crystals like wurtzite, d₃₃ was 2 to 20% from the measured one, and a soft crystal's coefficients, or those whose electrons' and atoms' parts largely cancel, can be much further off."}, "notes": ["The coefficients are the independent ones of one domain, in Voigt's notation, with x along a and y in the plane of a and b. e is for a held strain, and d for a free crystal. Both change sign in the inverted crystal.", "The values leave out spin–orbit coupling."], "caution": "The crystal's structure or ground state is in some doubt; see the notes after the results.", "values": {"largest_longitudinal_e_C_per_m2": 0.23, "largest_longitudinal_d_pC_per_N": 2.6, "largest_shear_d_pC_per_N": 3.4, "size_of_hydrostatic_d_pC_per_N": 1.8, "largest_longitudinal_g_mV_m_per_N": 28.0, "largest_thickness_coupling_k2_percent": 0.6, "largest_shear_thickness_coupling_k2_percent": 0.2, "largest_clamped_film_e31f_C_per_m2": 0.08, "largest_harvesting_figure_GPa": 0.05, "e_C_per_m2": {"e11": 0.23, "e12": 0.03, "e13": 0.0, "e15": 0.01, "e24": 0.05, "e26": 0.01, "e31": 0.02, "e32": 0.02, "e33": 0.04, "e35": 0.0}, "d_pC_per_N": {"d11": 2.5, "d12": -0.1, "d13": -0.8, "d15": 1.2, "d24": 2.5, "d26": 0.0, "d31": 0.1, "d32": 0.1, "d33": 0.7, "d35": -0.4}, "elastic_constants_GPa": {"C11": 96.2, "C12": 22.5, "C13": 13.2, "C22": 147, "C23": 16.0, "C33": 47.3, "C44": 17.9, "C55": 7.9, "C66": 35.2, "C15": 0.2, "C25": 1.3, "C35": 2.5, "C46": 1.4}}, "structure": {"cell": {"a": 5.304, "b": 3.669, "c": 9.308, "beta": 97.9}, "sites": [["Hf", "1a", 0, 0, 0], ["Hf", "1b", 0.425, 0.5, 0.6785], ["Se", "1a", 0.1709, 0, 0.4957], ["Se", "1a", 0.4748, 0, 0.8953], ["Se", "1b", 0.9495, 0.5, 0.7838], ["S", "1a", 0.5958, 0, 0.5216], ["S", "1b", 0.238, 0.5, 0.1625], ["S", "1b", 0.8454, 0.5, 0.1655]], "relaxed_in": "r²SCAN+rVV10", "starting_structure": "a calculated one from the Materials Project"}, "ground_state": {"method": "r²SCAN+rVV10", "program": "dft", "energy_above_hull_meV_per_atom": 63, "magnetic_order": "none"}, "notes_on_the_results": {"notes": ["The longitudinal e is largest in size along (x, y, z) = (1.00, 0.00, 0.06), at +0.23 C/m². Of that, +0.03 comes from the electrons with the atoms held, and +0.20 from the atoms' shifts, to which the vibration at 410 cm⁻¹ (77% S and 21% Se, by kinetic energy) gives +0.18.", "A plate's most nearly longitudinal thickness vibration has a coupling k² of up to 0.6%, with the plate's normal along (x, y, z) = (0.99, 0.00, 0.16). Along it, the static permittivity with the cell held is 10.3, and the stiffness against stretching is 93 GPa. A shear thickness vibration's k² is up to 0.2%, with the normal along (x, y, z) = (−0.58, 0.18, 0.80). Its motion is along (x, y, z) = (0.62, 0.30, 0.72), with an e of 0.06 C/m² in size and a stiffness at zero field of 26.0 GPa. The static permittivity along that normal is 7.6.", "In a film that its substrate holds in the plane, the transverse coefficient e₃₁,f, which is the charge on its faces for a stretch in the plane, is up to 0.08 C/m² in size, with the film's normal along (x, y, z) = (−0.56, 0.82, 0.08). With that normal, e₃₁,f is −0.08 C/m² for a stretch along (x, y, z) = (0.82, 0.57, −0.05), against +0.01 for one across that. Of the −0.08, −0.01 comes from the electrons with the atoms held, and −0.07 from the atoms' shifts, to which the vibration at 143 cm⁻¹ (91% S, by kinetic energy) gives −0.13. The harvesting figure e₃₁,f²/ε is under 0.1 GPa.", "In size, the largest longitudinal d is 2.6 pC/N, along (x, y, z) = (0.99, 0.00, 0.14). The largest voltage coefficient g of a plate with electrodes on its faces, which is d over the free crystal's permittivity, both along its normal, is 28.0 mV m/N, along (x, y, z) = (0.99, 0.00, 0.17). The largest shear coefficient of any cut is 3.4 pC/N in size, with the field along (x, y, z) = (−0.85, 0.25, 0.46), and the shear in a plane that contains the field. The hydrostatic coefficient, which is the polarisation that an equal pressure on all sides gives, is 1.8 pC/N in size.", "The remaining notes are on the crystal's structure and ground state.", "At its size, the gap in r²SCAN+rVV10 is typically 20 to 40% too narrow, by our tests, and can be under half the real one."]}, "run_times": {"this_property": ["r²SCAN+rVV10 finite-difference Γ-point phonons with their ground state (8 atoms, 126 k-points): 9 s on one H100 GPU.", "r²SCAN DFPT permittivity and Born charges with their ground state (8 atoms, 126 k-points, 280-point k-mesh for the density and further k-points of its own for the field's response): 5.3 min on 4 vCPUs (Intel Xeon 6975P-C).", "r²SCAN+rVV10 single point with Berry-phase polarisation, 9 runs (8 atoms, 540 k-points): 15 to 34 s each on 16 vCPUs (AMD EPYC), summing to 3.9 min.", "Together these used 84 vCPU-minutes and 9 s of an H100."]}}